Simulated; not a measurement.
{"material": "amorphous SiO₂/largely crystalline HfO₂ with an oxide layer of 75% Al and 25% Ca", "family": "dipole layers between amorphous silica and largely crystalline hafnia", "design": {"dopant": "Ca", "codopant": "Al", "share": 75}, "added_cations_1e14_per_cm2": {"Al": 5.44, "Ca": 1.81}, "method": "Learned potentials made this structure. NEP89 quenched the two films, and PET-MAD relaxed them, and then, with every mass set to 25 u, melted the middle of the stack at 5000 K, held it at 3200 K for 4.5 ps, cooled it to 1400 K in 9 ps and then to 100 K, and relaxed it. r²SCAN at 500 eV (PAW, Γ point, dipole correction) then relaxed it for up to 12 steps, towards 0.12 eV/Å. Atoms tagged 0 stayed where the potentials put them, and those tagged 2 moved as one body. The undoped stacks' and crystalline oxides' values were calculated beforehand in the DFT code, with the same PAW files. A threshold shift is the vacuum step of a blank, which is the same stack with a layer of HfO₂, less this stack's.", "check_against_measurements": "This method missed its check: for six elements, differences between mean shifts were 0.32 V off, where 0.25 was allowed and predicting no change gives 0.44. That supports a large change's direction, and not its size. The other quantities are unchecked. Measured with Al alone, in other stacks: +40 mV for each 10¹⁴/cm² (Suarez-Segovia et al., IEEE Electron Device Letters), and +0.12 V for 0.56 nm of its oxide (Zheng et al., IEEE Transactions on Electron Devices, 2022). No measured shift was compared for Ca.", "limits": "There is no silicon channel, gate metal or fixed charge, and the layer was put at the interface by hand. The potentials have no explicit long-range electrostatics. PET-MAD's energies favour large dipoles more than r²SCAN's do, so it probably exaggerates differences between layers. The slab's free faces can set its gap. The melt's height is fixed by an assumed volume for each oxide, which the added thickness mostly repeats.", "note": "This is one small glass. Its step scatters from glass to glass by 0.6 to 1.2 V, depending on the layer, so only the mean of many is a prediction. A state's shares are as the DFT code divides it among the atoms, and another division would give other shares.", "zero_of_the_shifts": "The blank only adds HfO₂ to HfO₂, which should shift nothing, yet its vacuum step lies 0.26 ± 0.05 V from that of the stack with no layer, for an unknown cause. So the zero of these shifts is unsure by about that much, and those from the blank were mostly more negative than the measured ones. This layer's mean shift is negative from the blank and positive from the stack with no layer, so the calculation doesn't show which way it moves a threshold.", "threshold_shift_of_all_cells_V": {"mean": -0.211, "standard_error": 0.076, "cells": 126, "mean_from_the_stack_with_no_layer": 0.06}, "r2SCAN": {"vacuum_step_hafnia_less_silica_eV": -0.238, "slab_gap_eV": 4.333, "highest_filled_state_shares": {"O": 0.95, "Si": 0.0, "Hf": 0.05, "Al": 0.0, "Ca": 0.0}, "lowest_empty_state_shares": {"O": 0.4, "Si": 0.0, "Hf": 0.59, "Al": 0.0, "Ca": 0.0}, "threshold_shift_V": -1.176, "largest_force_left_eV_per_angstrom": 0.075, "dopants": {"Al": {"effective_coordination_number": 3.91, "oxygen_bond_angstrom": 1.773, "share_of_its_oxygens_on_Si": 0.45, "share_of_its_oxygens_on_Hf": 0.65}, "Ca": {"effective_coordination_number": 4.35, "oxygen_bond_angstrom": 2.318, "share_of_its_oxygens_on_Si": 0.7, "share_of_its_oxygens_on_Hf": 0.6}}, "Si_O_Si_bridges": 40, "oxygens_on_one_Si": 16, "O_O_bonds": 0}, "structure_from_the_learned_potentials": {"cell_angstrom": [10.5, 10.5, 28.0], "elements": "O O O O O Si Si O Si Si Si O Si Si O O O Si O Si Si O O Si Si Si O O O O O Si O O O O O O O O Si O O O Si O O O O O O O O Si O O O Si Si O Si Si Si O Si O Si O O O O O Hf O O O Hf O Hf O O O O O O O Hf O O O Hf Hf O O O O Hf O O O O O O Hf Hf O Hf O Hf O O Hf O O Hf Hf O O Hf O Hf O Hf O Hf O Hf O O Hf O Hf O O Hf O O O O O O O Hf Hf O Al O Al O O O O O O Al Al O Ca Al O Ca O Al", "tags": "1010110000001111001011010011000100110011101000010101110010110100101101102112222212121122122122212121111111122221112221122112111222121212212112111111111111111111111", "positions_angstrom": [[9.56, 7.44, 10.456], [6.463, 9.793, 5.112], [10.103, 2.511, 13.74], [7.145, 3.904, 5.493], [4.857, 5.683, 11.84], [9.34, 0.746, 8.871], [5.062, 9.721, 5.95], [4.737, 3.018, 6.036], [2.286, 0.317, 6.03], [1.471, 7.931, 7.298], [6.609, 5.971, 8.385], [3.157, 4.156, 7.766], [3.536, 6.392, 11.171], [1.555, 5.559, 13.274], [1.159, 8.117, 8.898], [5.504, 3.769, 14.321], [5.326, 6.929, 8.01], [5.747, 4.28, 6.228], [2.381, 6.615, 12.305], [3.699, 2.698, 7.226], [0.153, 8.577, 10.114], [5.07, 3.1, 10.754], [3.79, 0.089, 5.394], [6.176, 6.311, 12.605], [8.681, 3.822, 6.061], [6.807, 9.943, 8.379], [9.872, 9.955, 9.635], [4.155, 7.805, 10.595], [4.597, 8.189, 5.84], [6.177, 4.528, 7.778], [0.676, 4.201, 8.405], [3.944, 2.289, 10.042], [8.748, 3.639, 7.68], [8.982, 10.395, 5.173], [0.888, 6.061, 14.64], [6.918, 5.852, 9.916], [1.889, 9.407, 6.741], [8.011, 6.479, 7.664], [9.694, 2.17, 9.595], [7.656, 0.756, 8.909], [2.207, 4.36, 9.06], [4.516, 2.015, 8.444], [0.822, 7.621, 16.906], [9.978, 0.842, 7.389], [9.97, 1.032, 5.773], [5.452, 10.163, 7.489], [8.366, 7.775, 5.35], [2.447, 3.038, 9.985], [2.732, 6.909, 7.046], [5.017, 1.288, 13.257], [0.962, 0.732, 5.165], [3.167, 9.789, 12.881], [3.425, 1.092, 11.056], [1.521, 9.562, 12.844], [9.45, 2.54, 5.414], [2.49, 1.681, 6.903], [6.509, 7.726, 11.845], [7.912, 9.303, 5.691], [4.267, 0.316, 12.253], [6.492, 8.876, 9.524], [9.066, 6.73, 6.405], [5.585, 8.561, 10.831], [4.341, 6.862, 6.701], [4.889, 5.607, 5.796], [8.235, 3.124, 15.868], [9.337, 5.275, 5.723], [9.753, 3.698, 8.977], [5.408, 10.012, 11.46], [0.046, 7.358, 6.735], [2.75, 5.617, 9.933], [9.135, 4.553, 10.201], [7.828, 9.237, 7.325], [9.594, 9.309, 21.348], [9.679, 2.427, 16.293], [8.522, 4.47, 14.98], [0.206, 0.559, 21.069], [6.925, 7.558, 22.439], [5.774, 2.308, 22.878], [4.334, 2.307, 21.359], [2.966, 9.3, 22.821], [4.487, 2.479, 19.294], [0.522, 5.809, 22.884], [5.745, 6.628, 14.116], [5.774, 5.812, 22.878], [7.016, 9.534, 18.286], [2.713, 5.139, 16.562], [6.926, 4.059, 22.444], [2.964, 5.803, 22.832], [4.668, 9.178, 19.294], [0.207, 4.057, 21.072], [9.591, 2.309, 21.351], [0.651, 7.52, 18.95], [2.928, 0.557, 20.873], [5.454, 4.057, 21.062], [2.965, 2.299, 22.837], [8.284, 7.383, 16.491], [9.592, 5.809, 21.347], [1.789, 2.655, 17.769], [0.522, 2.306, 22.888], [9.862, 9.307, 19.243], [2.693, 4.448, 13.641], [1.781, 5.915, 18.895], [6.868, 1.732, 18.566], [3.84, 3.89, 15.254], [7.924, 9.254, 15.925], [2.78, 2.254, 15.173], [5.178, 0.571, 18.662], [5.455, 7.555, 21.053], [4.337, 5.805, 21.358], [2.932, 7.545, 20.873], [8.213, 2.312, 22.816], [6.142, 7.768, 18.896], [9.634, 6.322, 19.107], [4.549, 5.458, 19.266], [1.674, 7.554, 22.458], [1.672, 4.054, 22.464], [8.182, 4.059, 20.859], [1.24, 0.104, 16.088], [4.966, 7.915, 15.445], [8.182, 0.563, 20.859], [6.922, 0.559, 22.442], [7.032, 5.796, 18.763], [10.139, 0.794, 14.83], [8.213, 9.309, 22.809], [3.03, 4.392, 18.514], [9.695, 2.199, 19.051], [6.07, 3.86, 18.685], [2.929, 4.046, 20.88], [0.523, 9.306, 22.885], [4.339, 9.305, 21.35], [10.421, 4.78, 17.151], [1.674, 0.555, 22.46], [7.418, 1.992, 15.084], [0.21, 7.559, 21.064], [9.052, 4.037, 13.116], [5.774, 9.309, 22.872], [8.214, 5.812, 22.811], [7.65, 3.86, 17.23], [8.184, 7.556, 20.857], [7.717, 5.65, 12.356], [5.412, 7.294, 17.212], [5.452, 0.559, 21.057], [8.577, 5.744, 17.47], [8.604, 0.474, 18.703], [7.562, 2.855, 12.45], [8.452, 6.151, 10.729], [0.375, 4.778, 12.43], [2.458, 1.338, 16.632], [0.991, 8.694, 14.076], [4.756, 3.85, 17.209], [9.071, 0.088, 16.831], [6.079, 9.488, 15.376], [8.882, 9.89, 14.348], [1.044, 9.0, 11.393], [0.059, 3.033, 17.721], [6.324, 2.384, 13.675], [3.156, 8.364, 15.704], [1.735, 2.552, 12.757], [1.143, 5.872, 16.339], [0.893, 0.527, 13.15], [7.081, 3.101, 10.243], [3.908, 0.641, 17.259], [1.529, 8.835, 15.712]]}, "structure_after_r2SCAN": {"cell_angstrom": [10.5, 10.5, 28.0], "elements": "O O O O O Si Si O Si Si Si O Si Si O O O Si O Si Si O O Si Si Si O O O O O Si O O O O O O O O Si O O O Si O O O O O O O O Si O O O Si Si O Si Si Si O Si O Si O O O O O Hf O O O Hf O Hf O O O O O O O Hf O O O Hf Hf O O O O Hf O O O O O O Hf Hf O Hf O Hf O O Hf O O Hf Hf O O Hf O Hf O Hf O Hf O Hf O O Hf O Hf O O Hf O O O O O O O Hf Hf O Al O Al O O O O O O Al Al O Ca Al O Ca O Al", "tags": "1010110000001111001011010011000100110011101000010101110010110100101101102112222212121122122122212121111111122221112221122112111222121212212112111111111111111111111", "positions_angstrom": [[9.572, 7.432, 10.424], [6.463, 9.793, 5.112], [10.131, 2.414, 13.466], [7.145, 3.904, 5.493], [4.876, 5.667, 11.702], [9.344, 0.738, 8.872], [5.062, 9.721, 5.95], [4.737, 3.018, 6.036], [2.286, 0.317, 6.03], [1.471, 7.931, 7.298], [6.609, 5.971, 8.385], [3.157, 4.156, 7.766], [3.561, 6.406, 11.082], [1.629, 5.514, 13.125], [1.166, 8.11, 8.88], [5.641, 3.706, 14.047], [5.326, 6.929, 8.01], [5.747, 4.28, 6.228], [2.423, 6.646, 12.219], [3.699, 2.698, 7.226], [0.162, 8.568, 10.086], [5.066, 3.088, 10.748], [3.79, 0.089, 5.394], [6.17, 6.262, 12.53], [8.681, 3.822, 6.061], [6.807, 9.943, 8.379], [9.872, 9.944, 9.621], [4.174, 7.799, 10.471], [4.597, 8.189, 5.84], [6.177, 4.528, 7.778], [0.676, 4.201, 8.405], [3.937, 2.287, 10.042], [8.748, 3.639, 7.68], [8.982, 10.395, 5.173], [0.966, 5.976, 14.495], [6.928, 5.846, 9.906], [1.889, 9.407, 6.741], [8.011, 6.479, 7.664], [9.721, 2.161, 9.582], [7.657, 0.763, 8.892], [2.201, 4.36, 9.049], [4.516, 2.015, 8.444], [0.901, 7.544, 16.708], [9.978, 0.842, 7.389], [9.97, 1.032, 5.773], [5.452, 10.163, 7.489], [8.366, 7.775, 5.35], [2.446, 3.038, 9.967], [2.732, 6.909, 7.046], [5.177, 1.142, 13.163], [0.962, 0.732, 5.165], [3.291, 9.664, 12.766], [3.398, 1.121, 11.078], [1.636, 9.496, 12.748], [9.45, 2.54, 5.414], [2.49, 1.681, 6.903], [6.435, 7.752, 11.864], [7.912, 9.303, 5.691], [4.327, 0.268, 12.162], [6.579, 8.795, 9.469], [9.066, 6.73, 6.405], [5.6, 8.545, 10.744], [4.341, 6.862, 6.701], [4.889, 5.607, 5.796], [8.382, 3.05, 15.632], [9.337, 5.275, 5.723], [9.761, 3.687, 8.973], [5.386, 10.065, 11.17], [0.046, 7.358, 6.735], [2.746, 5.631, 9.87], [9.132, 4.54, 10.19], [7.828, 9.237, 7.325], [9.717, 9.204, 21.08], [9.828, 2.355, 16.039], [8.654, 4.396, 14.746], [0.33, 0.454, 20.801], [7.049, 7.453, 22.171], [5.897, 2.204, 22.61], [4.458, 2.202, 21.091], [3.089, 9.195, 22.553], [4.615, 2.382, 19.026], [0.645, 5.704, 22.616], [5.692, 6.485, 14.038], [5.898, 5.707, 22.61], [7.188, 9.415, 18.01], [2.873, 5.076, 16.307], [7.05, 3.954, 22.176], [3.088, 5.698, 22.564], [4.84, 9.096, 19.036], [0.331, 3.952, 20.804], [9.715, 2.204, 21.083], [0.8, 7.426, 18.734], [3.052, 0.452, 20.605], [5.578, 3.952, 20.794], [3.089, 2.194, 22.569], [8.407, 7.278, 16.238], [9.716, 5.704, 21.079], [1.935, 2.569, 17.51], [0.646, 2.201, 22.62], [9.996, 9.209, 18.983], [2.796, 4.419, 13.423], [1.909, 5.805, 18.583], [7.0, 1.628, 18.299], [3.988, 3.841, 15.005], [8.03, 9.146, 15.687], [2.919, 2.204, 14.916], [5.307, 0.485, 18.394], [5.579, 7.45, 20.785], [4.46, 5.7, 21.09], [3.055, 7.44, 20.605], [8.336, 2.207, 22.548], [6.317, 7.668, 18.673], [9.773, 6.225, 18.854], [4.685, 5.342, 19.008], [1.798, 7.449, 22.19], [1.796, 3.949, 22.196], [8.305, 3.954, 20.591], [1.333, 0.067, 15.899], [5.008, 7.866, 15.308], [8.305, 0.458, 20.591], [7.046, 0.454, 22.174], [7.172, 5.699, 18.505], [10.194, 0.711, 14.623], [8.337, 9.204, 22.541], [3.18, 4.286, 18.245], [9.836, 2.088, 18.784], [6.214, 3.763, 18.426], [3.053, 3.941, 20.612], [0.647, 9.201, 22.617], [4.462, 9.2, 21.082], [10.559, 4.669, 16.927], [1.798, 0.45, 22.192], [7.57, 1.913, 14.849], [0.333, 7.454, 20.796], [9.138, 3.968, 12.873], [5.898, 9.204, 22.604], [8.337, 5.708, 22.543], [7.802, 3.756, 16.999], [8.308, 7.452, 20.588], [7.73, 5.664, 12.297], [5.523, 7.204, 17.024], [5.576, 0.454, 20.789], [8.721, 5.647, 17.217], [8.742, 0.367, 18.438], [7.634, 2.799, 12.206], [8.467, 6.154, 10.701], [0.47, 4.743, 12.246], [2.598, 1.271, 16.366], [1.071, 8.622, 13.952], [4.908, 3.753, 16.937], [9.2, 0.002, 16.553], [6.18, 9.388, 15.168], [8.966, 9.797, 14.097], [1.114, 8.977, 11.305], [0.205, 2.939, 17.478], [6.453, 2.3, 13.468], [3.222, 8.355, 15.62], [1.807, 2.519, 12.608], [1.286, 5.798, 16.186], [1.055, 0.474, 13.04], [7.031, 3.115, 10.08], [4.049, 0.566, 16.984], [1.594, 8.795, 15.585]]}, "run_times": ["melt and quench of 2 cells with the learned potential PET-MAD, 64 runs (163 atoms): 1,989 to 5,285 s each on 4 vCPUs (AMD EPYC, Intel Xeon).", "r²SCAN relaxation, 127 runs (163 atoms): 100 to 832 s each on 16 vCPUs (AMD EPYC, Intel Xeon).", "HSE06 single point, 4 runs (163 atoms): 403 to 799 s each on 16 vCPUs (AMD EPYC, Intel Xeon)."]}